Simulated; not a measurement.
{"formula": "Ti3TaTe8", "space_group": "R-3m", "property": "Bader charges", "method": {"name": "r²SCAN+rVV10, with Bader's analysis of the density", "program": "our DFT code", "known_error": "In our tests on over 100 crystals, our DFT code's and VASP's mean charges of an element differed by 0.01 e in the median, and by about 0.3 e at most, in perchlorates, where our DFT code's match a calculation with all the electrons."}, "notes": ["Sites are numbered by element in the order of the structure's list, and are given only where an element's atoms differ by 0.05 e or more.", "A Bader charge is not an oxidation state: in a salt it's usually smaller, and in an alloy it also counts how the atoms share the space.", "Our own script averages the atoms' charges, and gives any maximum of the density on a bond between two like atoms of a non-metal or metalloid to those atoms.", "Electrons between the atoms, as in an electride, count as an atom's unless the density has a maximum there.", "The values leave out spin–orbit coupling."], "values": {"mean_charges_e": {"Ti": 1.47, "Ta": 1.39, "Te": -0.72}, "charges_of_unlike_sites_e": {"Te1": -0.77, "Te2": -0.71}, "mean_basin_volumes_Å3": {"Ti": 10.9, "Ta": 15.8, "Te": 36.1}}, "structure": {"cell": {"a": 7.494, "c": 20.801}, "sites": [["Ti", "9d", 0.5, 0, 0.5], ["Ta", "3b", 0, 0, 0.5], ["Te", "6c", 0, 0, 0.2495], ["Te", "18h", 0.1655, 0.8345, 0.0831]], "relaxed_in": "r²SCAN+rVV10", "starting_structure": "a calculated one from the Alexandria database"}, "ground_state": {"method": "r²SCAN+rVV10", "program": "our DFT code", "energy_above_hull_meV_per_atom": 16, "magnetic_order": "none"}, "run_times": {"this_property": ["Our DFT code, r²SCAN+rVV10 single point with Bader charges (12 atoms, 320 k-points): 20 s on 16 vCPUs (AMD EPYC)."]}}